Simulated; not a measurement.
{"formula": "Pa2PN5", "space_group": "C2/c", "property": "Bader charges", "method": {"name": "r²SCAN, with Bader's analysis of the density", "program": "our DFT code", "known_error": "In our tests on over 100 crystals, our DFT code's and VASP's mean charges of an element differed by 0.01 e in the median, and by about 0.3 e at most, in perchlorates, where our DFT code's match a calculation with all the electrons."}, "notes": ["Sites are numbered by element in the order of the structure's list, and are given only where an element's atoms differ by 0.05 e or more.", "A Bader charge is not an oxidation state: in a salt it's usually smaller, and in an alloy it also counts how the atoms share the space.", "Our own script averages the atoms' charges, and gives any maximum of the density on a bond between two like atoms of a non-metal or metalloid to those atoms.", "The values leave out spin–orbit coupling.", "The remaining notes are on the crystal's structure and ground state.", "Few compounds of Pa have been made, so a missing competing phase is likelier than usual.", "The gap in r²SCAN is typically 20 to 30% too narrow, by our tests."], "structure": {"cell": {"a": 14.313, "b": 6.791, "c": 10.534, "beta": 121.69}, "sites": [["Pa", "8f", 0.039, 0.2444, 0.4655], ["Pa", "8f", 0.1468, 0.383, 0.8345], ["P", "8f", 0.1801, 0.0848, 0.3106], ["N", "8f", 0.0151, 0.4084, 0.8931], ["N", "8f", 0.0897, 0.0057, 0.6453], ["N", "8f", 0.1186, 0.2855, 0.3182], ["N", "8f", 0.1945, 0.0689, 0.9395], ["N", "8f", 0.2017, 0.3654, 0.6681]], "relaxed_in": "r²SCAN", "starting_structure": "a calculated one from the Alexandria database"}, "values": {"mean_charges_e": {"Pa": 2.72, "P": 3.57, "N": -1.8}, "charges_of_unlike_sites_e": {"N1": -1.53, "N2": -1.85, "N3": -1.87, "N4": -1.88, "N5": -1.87}, "mean_basin_volumes_Å3": {"Pa": 16.5, "P": 3.5, "N": 14.5}}, "ground_state": {"method": "r²SCAN", "program": "our DFT code", "energy_above_hull_meV_per_atom": 0, "magnetic_order": "none"}, "run_times": {"this_property": ["Our DFT code, r²SCAN single point with Bader charges (32 atoms, 100 k-points): 72 s on 16 vCPUs (Intel Xeon)."]}}